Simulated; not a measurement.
{"formula": "Zr2Mn3Al", "space_group": "C2/m", "property": "relaxed structure and formation energy", "method": {"name": "r²SCAN", "program": "dft", "known_error": "On magnetic metals in our tests, it missed measured formation enthalpies by 0.08 eV per atom and volumes by 2% on average. Its competing phases and elements may have used any of our builds. Put on one zero, their energies agreed within 0.13 meV per atom in nine of ten, but about one magnetic run in fifty ended in another state."}, "notes": ["A learned potential took the relaxation's first steps, and DFT finished it. No distortion of lower symmetry was looked for, except any that an order of spins or orbitals brings, so the crystal may be unstable against one.", "The hull is built from a list of measured and predicted phases of these elements, in the same method. Most of those were relaxed by a learned potential and then loosely by DFT, which in a few left the potential's cell as it was.", "In our tests the cohesive energies of 22 transition metals missed by 0.4 eV per atom on average, and a compound carries its elements' errors in proportion.", "The states at the Fermi level are averaged over about 0.1 eV.", "A label such as Mn1 counts that element's sites, in the structure's order.", "The formation energy is relative to ω-Zr (lower in r²SCAN than its usual form), antiferromagnetic δ-Mn (lower in r²SCAN than its usual form) and fcc Al.", "r²SCAN can give a metal moments that are too large, or that the real one lacks, and can choose the wrong order.", "r²SCAN's large moments on Mn made several metals' volumes over 5% too large in our tests."], "caution": "Some of these results are doubtful; see the notes after them.", "structure": {"cell": {"a": 8.868, "b": 5.33, "c": 5.23, "beta": 124.74}, "sites": [["Zr", "4i", 0.3823, 0, 0.6379], ["Mn", "2a", 0, 0, 0], ["Mn", "4e", 0.25, 0.25, 0], ["Al", "2c", 0, 0, 0.5]], "relaxed_in": "r²SCAN", "before_relaxation": {"source": "a calculated one from the Alexandria database", "space_group": "C2/m", "cell": {"a": 8.455, "b": 5.091, "c": 5.101, "beta": 123.54}, "sites": [["Zr", "4i", 0.3807, 0, 0.6384], ["Mn", "2a", 0, 0, 0], ["Mn", "4e", 0.25, 0.25, 0], ["Al", "2c", 0, 0, 0.5]]}}, "values": {"formation_energy_eV_per_atom": -0.286, "energy_above_hull_meV_per_atom": null, "cohesive_energy_eV_per_atom": 4.4, "band_gap_eV": 0.0, "states_at_fermi_level_per_eV_per_atom": 0.75, "unenhanced_sommerfeld_coefficient_mJ_per_K2_per_mol_of_atoms": 1.76, "density_g_per_cm3": 6.12, "volume_Å3_per_atom": 16.93, "magnetic_order": "antiferromagnetic", "kind_of_order_is_decided_in_this_method": true, "net_moment_μB_per_formula_unit": 0.0, "dimensions_of_bonding": 3, "is_polar": false, "nearest_neighbours_Å": {"Mn–Mn": 2.59, "Mn–Al": 2.61, "Zr–Mn": 2.99}, "neighbours": {"Zr": "9 Mn at 2.99 to 3.13 Å, 3 Al (1 at 3.04 and 2 at 3.09 Å) and 4 Zr (1 at 3.11, 1 at 3.14 and 2 at 3.29 Å)", "Mn1": "4 Mn at 2.59 Å, 2 Al at 2.61 Å and 6 Zr (4 at 3.09 and 2 at 3.12 Å) [icosahedron]", "Mn2": "4 Mn (2 at 2.59 and 2 at 2.67 Å), 2 Al at 2.63 Å and 6 Zr (2 at 2.99, 2 at 3.04 and 2 at 3.13 Å) [icosahedron]", "Al": "6 Mn (2 at 2.61 and 4 at 2.63 Å) and 6 Zr (2 at 3.04 and 4 at 3.09 Å) [icosahedron]"}, "lowest_mixture_of_other_formulas": null, "energy_above_that_mixture_meV_per_atom": null}, "notes_on_the_results": {"notes": ["Another structure of this formula, one built by analogy with a form of Zr₂Fe₃Al, in space group P6_3/mmc, lies 6 meV per atom below the crystal. That structure has a formation energy of −0.292 eV per atom and 16.9 Å³ per atom, and is listed with 12 atoms in its primitive cell. On its own mesh of k-points, that structure's gap is zero in r²SCAN.", "A non-collinear magnetic order, of which none was calculated, is likely to be lower.", "Against the structure on which the magnetic orders were first compared, the lowest one's relaxation strains the crystal by up to 3.9% and shifts atoms by up to 0.08 Å.", "The starting and relaxed structures are both distorted forms of one more symmetric crystal, but about different axes of it. So the two cells' axes are turned against each other, and their lengths and sites can't be compared one by one. The given structure, and any values by direction, are those of one domain of that distortion. A mixture of domains, or warmth, could average the distortion out."]}, "run_times": {"relaxation_and_ground_state": ["The learned potential PET-OMat, first guess at the structure, which DFT may not use (6 atoms): 8 s on 4 vCPUs (Intel Xeon).", "r²SCAN single point, 3 runs (6 atoms, spin-polarised): from 15 s (105 k-points) to 25 s (8×8×8 k-mesh, light settings) on 4 vCPUs, summing to 55 s.", "r²SCAN relaxation, 6 runs (spin-polarised): from 11 s (6 atoms, 1,024 k-points, 4 steps) to 54 s (12 atoms, 500 k-points, 3 steps) on 16 vCPUs, summing to 2.8 min.", "r²SCAN single point, 6 runs (spin-polarised): from 8 s (6 atoms, 432 k-points, light settings) to 21 s (6 atoms, 1,024 k-points) on 4 vCPUs, summing to 80 s.", "r²SCAN single point, 9 runs (spin-polarised, light settings): from 6 s to 17 s (both of those: 12 atoms, 256 k-points) on 16 vCPUs (AMD EPYC), summing to 1.8 min.", "r²SCAN single point with band energies, 2 runs (12 atoms, 500 k-points, spin-polarised): 45 s (bands at 297 k-points) and 46 s (bands at 298 k-points) on 16 vCPUs.", "Together these used 1.8 vCPU-hours."]}}